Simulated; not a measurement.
{"formula": "Hf2S", "space_group": "P-3m1", "property": "surface energy and work function", "of": {"face": "(0 1 -1 1)", "termination": "Hf, with S at 0.10 Å beneath it as cut"}, "method": {"name": "r²SCAN on a slab", "program": "dft", "known_error": "In our r²SCAN tests, work functions were 0.2 eV too low on average and up to 0.7 (37 faces of 16 crystals), and five elements' mean surface energies within 21% of measurement; compounds' are untested."}, "notes": ["The surface stress is rough: in our test on one face of a metal, it went from 0.8 to 1.9 N/m with the mesh and the thickness.", "The cut breaks 22.7 Hf–Hf (3.07 to 3.43 Å) and 9.1 Hf–S (2.59 Å) bonds per nm², for the two new faces together.", "The slab is bare and stoichiometric. A learned potential (PET-OMat) chose its cut and starting positions, from which r²SCAN relaxed it. A reconstruction may have been missed, and no other thickness was tried.", "The values leave out spin–orbit coupling."], "caution": "The crystal's structure or ground state is in some doubt; see the notes after the results.", "values": {"surface_energy_J_per_m2": 1.43, "work_function_eV": 3.62, "tensile_surface_stress_averaged_over_directions_N_per_m": 2.5, "outer_atoms_move_out_from_slab_middle_A": {"Hf": -0.12}}, "structure": {"cell": {"a": 3.429, "c": 5.688}, "sites": [["Hf", "2d", "1/3", "2/3", 0.294], ["S", "1a", 0, 0, 0]], "relaxed_in": "r²SCAN", "starting_structure": "a calculated one from the Alexandria database", "slab": {"atoms": 18, "thickness_A": 15.8, "surface_cell": {"a": 3.43, "b": 6.64, "gamma": 105.0}}}, "ground_state": {"method": "r²SCAN", "program": "dft", "energy_above_hull_meV_per_atom": 30, "magnetic_order": "none"}, "notes_on_the_results": {"notes": ["The remaining notes are on the crystal's structure and ground state.", "The crystal lies 30 meV per atom above another structure of this formula, one from the Materials Project in space group P6_3/mmc."]}, "run_times": {"this_property": ["The learned potential PET-OMat, first guess at the structure, which DFT may not use (3 atoms): 10 s on 4 vCPUs (AMD EPYC).", "The learned potential PET-OMat, screening and relaxations of candidate slabs, 3 runs (at most 112 atoms): from 19 s (1 face) to 1.7 min (13 faces) on 16 vCPUs, summing to 2.5 min.", "r²SCAN relaxation in a fixed cell, 4 runs (cell with vacuum): from 25 s (18 atoms, 77 k-points, 5 steps) to 94 s (30 atoms, 42 k-points, 6 steps) on 16 vCPUs, summing to 4.0 min.", "r²SCAN single point, 6 runs: from 16 s (6 atoms, 1,920 k-points) to 58 s (30 atoms, 80 k-points, cell with vacuum) on 16 vCPUs (AMD EPYC), summing to 3.4 min.", "r²SCAN single point, 2 runs (3 atoms): 62 s (3,520 k-points) and 63 s (3,600 k-points) on 4 vCPUs (Intel Xeon).", "Together these used 2.8 vCPU-hours.", "These runs were for 4 cuts of its faces together."]}}